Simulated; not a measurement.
{"fragment": "CH3CH(CH3)OH", "formula": "C3H8O", "covered_by": "CH3*, 6 in the cell, or 5.9 a nm²", "face": "Ru(0001)", "about": "Part of a network of reactions for the thermal atomic layer deposition of Ru on itself. The slab was cut from the crystal at rev-vdW-DF2's lattice (a = 2.711, c = 4.276 Å), and is 6.4 Å thick, with its lowest 50% of atoms held. In rev-vdW-DF2's tests of this slab with Cl, CO and an adatom, a finer k-mesh than the energies' moved an energy of adsorption by up to 0.01 eV (0.5%), a wider cell (where the site was the same) by 0.01 eV (0.6%), and more held layers by 0.07 eV (3.3%), where the percentages are of those energies' mean size.", "method": "Plane-wave PAW DFT in our DFT code. rev-vdW-DF2 made the structures and vibrations, from starts that learned potentials proposed, and r²SCAN+rVV10, optB88-vdW and RPBE are single points on those structures. optB88-vdW is close kin to rev-vdW-DF2, so their agreement shows little. RPBE has no dispersion, so it binds large fragments too weakly, to the slab and to each other. A star marks what is adsorbed. Energies are electronic, with no zero-point energy unless they say so. PET-MAD ran with D3 dispersion. The slab is Ru64, with its lowest 32 atoms held, in a cell of 1.02 nm² by 25 Å, with a dipole correction. Its k-mesh is 2×2 shifted for structures and 3×3 shifted for energies, which are extrapolated from a Gaussian smearing of 0.2 eV. Each energy had a search for lower electronic states. rev-vdW-DF2's also tested for a magnet, and the other methods have spin only where it found one. In a bond or a structure the slab's atoms are marked (s) and the layer's (l), and z is from the slab's highest atom under the layer alone. Atoms count as bonded within 1.22 times the sum of their covalent radii plus 0.1 Å, and hollows of different stacking aren't told apart. Wavenumbers are with the slab held still, so by the reduced mass the stretch of a bond to one of its atoms is too low, by up to about half where that atom is much the lighter. The layer is held still too, so the stretch of a heavy atom's bond to one of its light atoms can be several times too low. The layer's copies are spectators, and whatever the equation names is added to them. Every structure has that same count, which stay whole on the slab but are arranged anew, and its energy is taken against the layer alone, as its own search arranged it, which needn't be the lowest way. What is added can squeeze the spectators into the rest of a small cell, which can cost more than on a wide face at this coverage. Only a metal atom that is added, bare or in a complex, may bond to spectators, and not if one of its ligands is their like. Any other bond to one counts as another species, and so as another step. Whether such a layer would form, or last at a process's temperature, isn't tested here.", "the_layer_alone_in_rev-vdW-DF2": {"copies_by_their_bonds": {"C to 3 Ru": 4, "C to 2 Ru": 2}}, "known_errors": ["Against 9 binding energies of H, O and small molecules on Ru, Rh and Ir, derived from measurements, the mean absolute error was 0.33 eV (29% of the mean size) in rev-vdW-DF2, 0.49 (43%) in r²SCAN+rVV10, 0.33 (29%) in optB88-vdW and 0.29 (25%) in RPBE. In rev-vdW-DF2, all of them were too strong. RPBE's error is mostly that of NH₃ and two alkanes, which it binds too weakly or not at all. In rev-vdW-DF2, 7 differences between them of over 0.2 eV (0.61 on average) were 25% off, and 100% had the right sign. So rev-vdW-DF2 missed our pass mark (0.2 eV and 25%, with differences under 50% off and 85% right in sign). Trends between faces are barely tested. No measured case had a halogen, a precursor or a large ligand, or was on Mo or a compound.", "That check is of clean faces. Among spectators only two values were checked, water's binding among O on Ru and CO's barrier to burning among O on Rh (with 0.44 of a layer, against the measured 0.5), and the mean absolute error was 0.18 eV (20% of the mean size) in rev-vdW-DF2, 0.33 (37%) in r²SCAN+rVV10, 0.18 (21%) in optB88-vdW and 0.27 (30%) in RPBE. These are too few for a pass.", "A lower arrangement may exist. A fragment that is no step's reactant has seldom had such a start.", "Of 161 random states and tops on covered faces, a search twice as long from another seed found one lower by over 0.1 eV for 29 (18%), by 1.12 eV at most, and only a higher one for 25. It found one for 1 of the 2 that had none.", "In 14 random cases with no spin in the narrower cells, VASP's r²SCAN+rVV10 gave the saddles' heights over their two ends within 0.008 eV of this program's on average (1.0% of their mean size), and 0.04 eV at worst."], "search": "The learned potential PET-MAD relaxed 72 starts, and then 32 changes to the lowest. Another learned potential relaxed the lowest again. DFT relaxed 5 of the proposed structures.", "reaction": "CH3CH(CH3)OH(g) → CH3CH(CH3)OH*", "its_energy_eV": {"covered": {"rev-vdW-DF2": -0.59, "r²SCAN+rVV10": -0.7, "optB88-vdW": -0.8, "RPBE": 0.37, "range": "1.17 eV, 190% of their mean size (0.21 eV without RPBE)", "signs": "differ, but only by RPBE's"}, "clean": {"rev-vdW-DF2": -0.91, "r²SCAN+rVV10": -1.1, "optB88-vdW": -0.97, "RPBE": -0.02}}, "rise_from_the_clean_face_eV": {"rev-vdW-DF2": 0.32, "r²SCAN+rVV10": 0.4, "optB88-vdW": 0.16, "RPBE": 0.39, "range": "0.24 eV, 76% of their mean size (0.24 eV without RPBE)", "signs": "agree"}, "in_rev-vdW-DF2": {"bonded": "O to 1 Ru", "bonded_on_the_clean_face": "O to 1 Ru", "bonds_to_the_slab_Å": {"O11–Ru(s)": [2.37]}, "own_bonds_Å": {"C1–C5": 1.52, "C5–C7": 1.51, "C5–O11": 1.46}, "bader_charge_e": -0.02, "bader_charges_e": {"C1": 0.02, "C5": 0.45, "C7": 0.02, "O11": -1.05}, "work_function_eV": {"the_layer_alone": 3.84, "with_it": 3.65}, "wavenumbers_cm-1": "55 59 82 99 117 148 233 273 362 388 475 486 793 900 908 927 1053 1091 1147 1218 1295 1340 1359 1366 1418 1426 1442 1447 2902 2907 2934 2986 3002 3013 3020 3376", "to_the_nearest_spectators_Å": ["H6–H(l) 1.99", "H12–H(l) 2.03", "H6–H(l) 2.18"], "structure_Å": "C1 0.00 0.00 4.61; H2 0.93 0.46 4.97; H3 -0.75 0.04 5.42; H4 0.19 -1.06 4.38; C5 -0.51 0.74 3.39; H6 -1.43 0.25 3.02; C7 -0.78 2.21 3.63; H8 -1.11 2.69 2.69; H9 0.14 2.72 3.97; H10 -1.56 2.34 4.39; O11 0.49 0.66 2.33; H12 0.66 -0.29 2.13; Ru(s) 0.25 0.90 -0.01; H(l) -2.99 1.13 2.13; H(l) 2.10 -1.72 2.11; H(l) -1.55 -1.71 2.07"}, "run_times": ["a search for a fragment's layers with the learned potential PET-MAD (120 atoms): 2,572 s on 16 vCPUs (AMD EPYC).", "anneals by molecular dynamics, and relaxations with a learned potential, and not DFT (88 atoms): 100 s on one shared H100.", "relaxations with a learned potential, and not DFT, 2 runs (88 to 100 atoms): 1 to 2 s each on one shared H100.", "rev-vdW-DF2 relaxation of a slab in our DFT code, 9 runs (88 to 100 atoms): 51 to 487 s each on 16 vCPUs (AMD EPYC, Intel Xeon).", "rev-vdW-DF2 single point on a slab in our DFT code, with a search for lower electronic states, 4 runs (88 to 100 atoms): 25 to 579 s each on 16 vCPUs (AMD EPYC, Intel Xeon).", "a search for a fragment's poses with the learned potential PET-MAD (76 atoms): 499 s on 16 vCPUs (AMD EPYC).", "a search for a fragment's poses among spectators with the learned potential PET-MAD (100 atoms): 532 s on 16 vCPUs (AMD EPYC).", "r²SCAN+rVV10 single point on a slab in our DFT code, with a search for lower electronic states, 2 runs (88 to 100 atoms): 154 to 225 s each on 16 vCPUs (AMD EPYC).", "optB88-vdW single point on a slab in our DFT code, with a search for lower electronic states, 2 runs (88 to 100 atoms): 70 to 76 s each on 16 vCPUs (AMD EPYC).", "RPBE single point on a slab in our DFT code, with a search for lower electronic states, 2 runs (88 to 100 atoms): 56 to 59 s each on 16 vCPUs (AMD EPYC).", "rev-vdW-DF2 force constants of an adsorbate by finite differences in our DFT code, 2 runs (100 atoms): 1,187 to 1,285 s each on 16 vCPUs (AMD EPYC, Intel Xeon)."]}